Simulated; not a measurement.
{"formula": "V2FeSi", "space_group": "Ama2", "property": "magnetocrystalline anisotropy and orbital moments", "method": {"name": "r²SCAN with spin–orbit coupling, in the projected form, by second variation, summed by tetrahedra, without the spins' canting", "program": "dft", "known_error": "On 20 ferromagnetic metals in our tests, given their measured structures and orders, it had the measured easy direction for 16 and the anisotropy constant within a factor of two for 10, but another order can reverse its sign. r²SCAN has no unique form for spins that can tilt. On 60 random magnets with small cells, in the DFT code but with smearing, older PAW data and coarser k-meshes, the spin–orbit part in its multicollinear form, which we trust less, differed from the projected form's by a median of 21%, and had the other sign for 6."}, "notes": ["The anisotropy is for 0 K, and includes the dipolar energy. We haven't tested the orbital moments against measurements.", "An element's sites are numbered as they come in the structure.", "The remaining notes are on the crystal's structure and ground state.", "r²SCAN puts the magnetic metals Cr, Fe and Co too low in energy beside many of their compounds, so one that has been made can seem unstable, most of all where that element is among its competing phases.", "r²SCAN can give a metal moments that are too large, or that the real one lacks, and can choose the wrong order."], "values": {"anisotropy_constant_MJ_per_m3": 0.073, "anisotropy_energy_meV_per_magnetic_atom": 0.022, "easy_axis": "c", "hard_axis": "b", "direction_is_clear_of_the_k_point_error": true, "orbital_moments_μB": {"spins along c": {"V1": -0.006, "V2": -0.004, "Fe": 0.035}, "spins along a": {"V1": -0.002, "V2": -0.002, "Fe": 0.033}}}, "structure": {"cell": {"a": 4.54, "b": 6.512, "c": 6.523}, "sites": [["V", "4a", 0, 0, 0], ["V", "4b", 0.25, 0.1187, 0.3739], ["Fe", "4b", 0.25, 0.3714, 0.1185], ["Si", "4b", 0.25, 0.2447, 0.7457]], "relaxed_in": "r²SCAN", "starting_structure": "a calculated one from the Materials Project"}, "ground_state": {"method": "r²SCAN", "program": "dft", "energy_above_hull_meV_per_atom": 49, "magnetic_order": "antiferromagnetic"}, "notes_on_the_results": {"notes": ["In the calculated order, spins are parallel out to 2.82 Å, and opposed in all of the Fe–Fe pairs at 4.28 Å and in none at 4.54 Å. The real crystal's pattern can be another.", "Spin–orbit coupling is added to the collinear state by second variation. In r²SCAN the spin moments within atomic spheres are V1 ±0.07, V2 ±0.15, Fe ±1.75 μB.", "The easiest direction is c. Spins along a cost 0.0219 meV per magnetic atom more, and along b, the hardest, 0.0630. The barrier between the first two is K = 0.073 MJ/m³, to within about 0.015 from the k-points and how they are summed.", "In meV per magnetic atom, the energy along a less that along c is made of +0.0319 from spin–orbit coupling in second variation with smearing, +0.0090 from removing the smearing and −0.0190 from the dipolar fields between the atoms (without a sample's shape). Half the change in each element's spin–orbit energy is V +0.0022, Fe +0.0289, Si −0.0004. That splits what two elements cause together equally between them, and would add up to the first part if second order were exact.", "Orbital moments are means over a site's atoms, projected on orthogonalised (Löwdin) atomic orbitals, in second variation, and positive where parallel to the atom's spin.", "The dipolar part is summed over the spin density of the run without spin–orbit coupling. It leaves out each atom's field on itself, taking an atom to be all the points that lie nearest to it.", "In its projected form, r²SCAN sees the spin density only along the direction that is being tested, so a tilt of the spins away from that direction has no exchange field. Symmetry lets the spins cant when they lie along some of these directions. The projected form leaves out the energy of that canting, which can exceed the whole anisotropy, and reverse its sign.", "The finest k-mesh has 2,000 points. The directions' energies are summed on it by tetrahedra, which have no smearing but converge more slowly with the k-mesh. The density, the spin and orbital moments and the elements' shares have a Gaussian smearing of 0.1 eV. The PAW data and the cutoff, of 561 eV, are the defaults of the DFT code."]}, "run_times": {"this_property": ["r²SCAN single point (16 atoms, 250 k-points, spin-polarised): 29 s on 8 vCPUs (Intel Xeon).", "NumPy and SciPy, dipolar sum over the spin density: 5 s on 8 vCPUs (Intel Xeon).", "r²SCAN single point with force-theorem magnetic anisotropy, continued from the converged state (16 atoms, 250 k-points, 2,000-point k-mesh for the non-self-consistent bands, spin-polarised): 7.6 min on 8 vCPUs (Intel Xeon).", "Together these used 66 vCPU-minutes."]}}